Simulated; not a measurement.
{"formula": "Tl2MnGeTe4", "space_group": "I-42m", "property": "orbital make-up of the electronic states", "method": {"name": "r²SCAN+rVV10, with Löwdin's projections of the states", "program": "our DFT code", "known_error": "In our tests on 61 crystals, our DFT code and VASP agreed within 0.05 eV on a centre and 1 point on a share nine times in ten, but another choice of orbitals often changes a share by 10 to 60% of itself, and typically moves a centre by 0.1 eV, or by 0.3 for an early metal's d and 0.7 for a metal's p."}, "notes": ["Our DFT code projects the states on free atoms' orbitals, made orthogonal by Löwdin's method, and our own script averages over energy, so counts and shares are approximate.", "A shell's centre is the mean energy of the middle 80% of its filled states, over all its element's atoms, and its marks are the means around their 10% and 90% points. Its count includes its share of the bonds, so a formally empty shell has one too.", "Energies are from the valence-band top, and states are counted down to −12 eV, or −17 for Tl 6s, Tl 6p, Ge 4s, Ge 4p, Te 5s and Te 5p. A shell may have gaps between its marks, so its centre is a mean and needn't be a level. Weight in a distant band can pull a mark far out, and the centre too.", "The shares of the highest filled and the lowest empty state are means over any states that are degenerate with them. Those within 0.3 eV can differ, since a flatter band nearby can outweigh that state.", "The rest of the states lies in shells that aren't named, such as most elements' outer s, or in no orbital, as between the atoms. Most metals' empty p shells aren't projected on, so their neighbours' counts and shares take in part of that weight.", "These states are calculated without spin–orbit coupling, which would split Te 5p and Tl 6p.", "The remaining notes are on the crystal's structure and ground state.", "Without a U, the gap in r²SCAN+rVV10 of a compound with moments on an open d shell can be several times too narrow.", "With spin–orbit coupling a gap in r²SCAN+rVV10 is usually too narrow, so it needn't be nearer the real one than the gap without.", "r²SCAN+rVV10 can choose the wrong magnetic order, or give one to a crystal that really has none."], "caution": "The crystal's structure or ground state is in some doubt; see the notes after the results.", "values": {"filled_shells": {"Tl 6s": {"electrons_per_atom": 1.9, "centre_eV": -4.89, "lower_mark_eV": -6.6, "upper_mark_eV": -1.3}, "Tl 6p": {"electrons_per_atom": 1.2, "centre_eV": null, "lower_mark_eV": null, "upper_mark_eV": -1.2}, "Mn 3d": {"electrons_per_atom": 5.4, "centre_eV": -3.15, "lower_mark_eV": -3.8, "upper_mark_eV": -1.3}, "Ge 4s": {"electrons_per_atom": 1.4, "centre_eV": -9.24, "lower_mark_eV": -12.4, "upper_mark_eV": -6.3}, "Ge 4p": {"electrons_per_atom": 2.5, "centre_eV": null, "lower_mark_eV": null, "upper_mark_eV": -2.1}, "Te 5s": {"electrons_per_atom": 1.8, "centre_eV": -10.76, "lower_mark_eV": -12.2, "upper_mark_eV": -6.4}, "Te 5p": {"electrons_per_atom": 4.4, "centre_eV": -2.18, "lower_mark_eV": -5.1, "upper_mark_eV": -0.6}}, "shares_within_0.3_eV_of_the_valence_band_top_percent": {"Te 5p": 73, "Tl 6s": 12, "Mn 3d": 9, "Tl 6p": 2, "Ge 4p": 1, "the rest": 2}, "shares_within_0.3_eV_of_the_conduction_band_bottom_percent": {"Te 5p": 38, "Tl 6p": 28, "Ge 4s": 17, "Mn 3d": 5, "Te 5s": 4, "Ge 4p": 2, "Tl 6s": 1, "the rest": 5}, "shares_of_the_highest_filled_state_percent": {"Te 5p": 66, "Tl 6s": 27, "Mn 3d": 5, "the rest": 2}, "shares_of_the_lowest_empty_state_percent": {"Tl 6p": 38, "Te 5p": 31, "Ge 4s": 15, "Te 5s": 6, "Mn 3d": 4, "Ge 4p": 1, "the rest": 5}}, "structure": {"cell": {"a": 8.46, "c": 6.931}, "sites": [["Tl", "4c", 0, 0.5, 0], ["Mn", "2a", 0, 0, 0], ["Ge", "2b", 0, 0, 0.5], ["Te", "8i", 0.1711, 0.1711, 0.265]], "relaxed_in": "r²SCAN+rVV10", "starting_structure": "a measured one from the Crystallography Open Database"}, "ground_state": {"method": "r²SCAN+rVV10", "program": "our DFT code", "energy_above_hull_meV_per_atom": 0, "magnetic_order": "antiferromagnetic"}, "notes_on_the_results": {"notes": ["Part of Tl 6p lies far down, among the s bands, which pull its lower mark down to −11.3 eV, and can pull its centre too, which comes out at −4.19 eV, so neither is given as a value.", "Part of Ge 4p lies far down, among the s bands, which pull its lower mark down to −11.0 eV, and can pull its centre too, which comes out at −4.67 eV, so neither is given as a value.", "The remaining notes are on the crystal's structure and ground state.", "A non-collinear magnetic order, of which none was calculated, is likely to be lower.", "In its magnetic order, a distortion shifts atoms by up to 0.02 Å, which is averaged out in the structure that is given."]}, "run_times": {"this_property": ["Our DFT code, r²SCAN+rVV10 single point with density of states (16 atoms, 75 k-points, 486-point k-mesh for the density of states, spin-polarised): 1.9 min on 16 vCPUs (AMD EPYC)."]}}